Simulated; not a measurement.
{"formula": "Zr4SiTe5", "space_group": "C2/m", "property": "plasma frequency and Fermi velocity", "method": {"name": "r²SCAN+rVV10", "program": "The DFT code and BoltzTraP2 26.3.1", "known_error": "In our tests on 28 metals, its plasma frequencies missed the measured ones by 13% in the median and were mostly too high, most of all in the magnets Fe and FeSn, at 1.7 and 2.6 times the measured."}, "notes": ["BoltzTraP2 interpolated the bands from 614 irreducible k-points. The sums over the Fermi surface are at 300 K, without spin–orbit coupling. The plasma frequency is Drude's, unscreened. All electrons are taken to have one mean free path λ, which isn't calculated. Correlations that make electrons heavier are left out."], "structure": {"cell": {"a": 17.491, "b": 3.915, "c": 8.102, "beta": 102.05}, "sites": [["Zr", "4i", 0.1549, 0, 0.0728], ["Zr", "4i", 0.5001, 0, 0.2263], ["Si", "2a", 0, 0, 0], ["Te", "2c", 0, 0, 0.5], ["Te", "4i", 0.3296, 0, 0.1864], ["Te", "4i", 0.3331, 0, 0.6622]], "relaxed_in": "r²SCAN+rVV10", "starting_structure": "a calculated one from the Alexandria database"}, "values": {"plasma_frequency_eV": 2.66, "rms_fermi_velocity_1e5_m_per_s": 4.1, "resistivity_times_mean_free_path_1e-16_ohm_m2": 31.3, "lowest_plasma_frequency_eV": 1.53, "highest_plasma_frequency_eV": 3.47, "resistivity_times_mean_free_path_along_best_axis_1e-16_ohm_m2": 20.4, "resistivity_times_mean_free_path_along_worst_axis_1e-16_ohm_m2": 87.7}, "ground_state": {"method": "r²SCAN+rVV10", "program": "dft", "energy_above_hull_meV_per_atom": 50, "magnetic_order": "none"}, "notes_on_the_results": {"notes": ["The plasma frequency is 3.47 eV along b, 2.61 at 4° from a and 1.53 at 4° from the normal to the ab plane, with a root mean square of 2.66. On their own k-mesh, these sums have 0.44 states per eV and atom at the Fermi level.", "The resistivity times λ is 20.4 × 10⁻¹⁶ Ω m² along b, 28.2 at 2° from a and 87.7 at 2° from the normal to the ab plane, with a harmonic mean of 31.3."]}, "run_times": {"this_property": ["r²SCAN+rVV10 single point with band energies, 5 runs (10 atoms, 200 k-points): from 12 s (bands at 82 k-points) to 25 s (bands at 320 k-points) on 16 vCPUs (AMD EPYC), summing to 95 s.", "BoltzTraP2, band interpolation and Boltzmann transport, 3 runs (10 atoms, 6 bands): from 3 s (82 irreducible k-points) to 4 s (614 irreducible k-points) on 4 vCPUs (AMD EPYC), summing to 10 s.", "Together these used 26 vCPU-minutes."]}}